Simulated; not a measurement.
{"formula": "K2Fe(SeO4)2·2H2O", "space_group": "P-1", "property": "Bader charges", "method": {"name": "r²SCAN+U (U = 2.5 eV on Fe), with Bader's analysis of the density", "program": "our DFT code", "known_error": "In our tests on over 100 crystals, our DFT code's and VASP's mean charges of an element differed by 0.01 e in the median, and by about 0.3 e at most, in perchlorates, where our DFT code's match a calculation with all the electrons."}, "notes": ["Sites are numbered by element in the order of the structure's list, and are given only where an element's atoms differ by 0.05 e or more.", "A Bader charge is not an oxidation state: in a salt it's usually smaller, and in an alloy it also counts how the atoms share the space.", "Our own script averages the atoms' charges, and gives any maximum of the density on a bond between two like atoms of a non-metal or metalloid to those atoms.", "The remaining notes are on the crystal's structure and ground state.", "In our tests on oxides, the gap in r²SCAN with a U missed measured ones by 0.5 eV on average, and was about as often too wide as too narrow.", "r²SCAN+U can choose the wrong magnetic order, or give one to a crystal that really has none."], "values": {"mean_charges_e": {"K": 0.89, "Fe": 1.55, "H": 0.63, "Se": 2.95, "O": -1.18}, "charges_of_unlike_sites_e": {"O1": -1.25, "O2": -1.18, "O3": -1.15, "O4": -1.16, "O5": -1.14}, "mean_basin_volumes_Å3": {"K": 19.6, "Fe": 9.7, "H": 1.9, "Se": 8.4, "O": 16.7}}, "structure": {"cell": {"a": 5.605, "b": 6.526, "c": 7.471, "alpha": 110.66, "beta": 96.85, "gamma": 105.08}, "sites": [["K", "2i", 0.281, 0.681, 0.2611], ["Fe", "1a", 0, 0, 0], ["H", "2i", 0.132, 0.9868, 0.6824], ["H", "2i", 0.15, 0.156, 0.394], ["Se", "2i", 0.3635, 0.6939, 0.7725], ["O", "2i", 0.0352, 0.009, 0.2936], ["O", "2i", 0.146, 0.7233, 0.9054], ["O", "2i", 0.2701, 0.4251, 0.6135], ["O", "2i", 0.3671, 0.2553, 0.0753], ["O", "2i", 0.397, 0.8765, 0.6644]], "relaxed_in": "r²SCAN+U (U = 2.5 eV on Fe)", "starting_structure": "a calculated one from the Open Quantum Materials Database"}, "ground_state": {"method": "r²SCAN+U", "program": "our DFT code", "energy_above_hull_meV_per_atom": 20, "magnetic_order": "antiferromagnetic"}, "run_times": {"this_property": ["Our DFT code, r²SCAN+U single point with Bader charges (38 atoms, 100 k-points, spin-polarised): 1.9 min on 16 vCPUs (Intel Xeon)."]}}